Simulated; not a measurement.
{"formula": "Cs2Pd3US6", "space_group": "Fmmm", "property": "Raman spectrum", "method": {"name": "harmonic modes at Γ, from force constants by displacements in r²SCAN+rVV10", "program": "The DFT code, with our own scripts for the modes and their symmetries", "known_error": "In our tests on 11 magnets with a gap, ten of them with a U, half of 62 measured Raman lines were met within 1.2%, and nine in ten within 3.8%."}, "notes": ["Only a few kinds of bond are examined in naming a mode's motion, so it may also stretch others.", "Scattering by magnons is left out.", "The k-points can move a metal's low modes far: in our tests a denser mesh raised one by half in one metal, and made a large imaginary one real in another.", "Wavevectors q are in the reciprocal axes of the conventional cell.", "The vibrations are calculated without spin–orbit coupling, which can shift them with such heavy atoms.", "The remaining notes are on the crystal's structure and ground state.", "A partly filled 5f shell has several states in r²SCAN, and a calculation can end in one that is up to 0.1 eV per atom above the lowest, with another gap and another ranking of the magnetic orders.", "The ground state's moments on uranium are the spins alone, without the orbital moments that spin–orbit coupling brings. The real moments on uranium, and their order, may be quite different, or they may vanish.", "r²SCAN puts the filled 5f levels of uranium too high and the empty ones too low, so the real gap may be much wider than r²SCAN's.", "The ground state's two gaps alone don't show whether spin–orbit coupling has inverted the bands.", "r²SCAN+rVV10 can choose the wrong magnetic order, or give one to a crystal that really has none."], "caution": "The crystal's structure or ground state is in some doubt; see the notes after the results.", "structure": {"cell": {"a": 9.768, "b": 15.107, "c": 16.97}, "sites": [["Cs", "8f", 0.25, 0.25, 0.25], ["Cs", "8h", 0, 0.2037, 0], ["Pd", "8g", 0.3249, 0, 0], ["Pd", "16n", 0.162, 0, 0.1581], ["U", "8i", 0, 0, 0.3326], ["S", "16m", 0, 0.1051, 0.2006], ["S", "32p", 0.1914, 0.1068, 0.3997]], "relaxed_in": "r²SCAN+rVV10", "starting_structure": "a measured one from the Crystallography Open Database"}, "values": {"lines_allowed_by_symmetry": 36, "strongest_line_cm-1": null, "strongest_line_percent_of_area": null, "strongest_line_efficiency_1e-9_per_cm_per_sr": null, "total_efficiency_1e-9_per_cm_per_sr": null, "lines": [{"frequency_cm-1": 37, "symmetry": "Ag", "kinetic_energy_and_motion": "Cs 93%"}, {"frequency_cm-1": 41, "symmetry": "Ag", "kinetic_energy_and_motion": "U 47%, Pd 33%"}, {"frequency_cm-1": 44, "symmetry": "B2g", "kinetic_energy_and_motion": "U 42%, Pd 38%, S 18%; bends Pd₆S₁₂ groups"}, {"frequency_cm-1": 46, "symmetry": "B3g", "kinetic_energy_and_motion": "Cs 91%"}, {"frequency_cm-1": 47, "symmetry": "B1g", "kinetic_energy_and_motion": "Cs 93%"}, {"frequency_cm-1": 54, "symmetry": "B3g", "kinetic_energy_and_motion": "Cs 49%, U 27%"}, {"frequency_cm-1": 58, "symmetry": "B1g", "kinetic_energy_and_motion": "Cs 76%, Pd 15%"}, {"frequency_cm-1": 65, "symmetry": "B3g", "kinetic_energy_and_motion": "U 50%, S 21%, Pd 18%"}, {"frequency_cm-1": 67, "symmetry": "B2g", "kinetic_energy_and_motion": "Pd 60%, S 40%; turns Pd₆S₁₂ groups"}, {"frequency_cm-1": 76, "symmetry": "B2g", "kinetic_energy_and_motion": "Cs 83%"}, {"frequency_cm-1": 86, "symmetry": "B1g", "kinetic_energy_and_motion": "Pd 51%, Cs 25%, S 23%"}, {"frequency_cm-1": 89, "symmetry": "B3g", "kinetic_energy_and_motion": "Cs 49%, Pd 32%"}, {"frequency_cm-1": 100, "symmetry": "Ag", "kinetic_energy_and_motion": "Pd 58%, U 38%; bends Pd₆S₁₂ groups"}, {"frequency_cm-1": 105, "symmetry": "B2g", "kinetic_energy_and_motion": "Pd 58%, U 30%; bends Pd₆S₁₂ groups"}, {"frequency_cm-1": 114, "symmetry": "Ag", "kinetic_energy_and_motion": "Pd 97%; bends Pd₆S₁₂ groups"}, {"frequency_cm-1": 134, "symmetry": "B1g", "kinetic_energy_and_motion": "Pd 66%, S 29%; bends Pd₆S₁₂ groups"}, {"frequency_cm-1": 140, "symmetry": "Ag", "kinetic_energy_and_motion": "Pd 58%, S 37%; bends Pd₆S₁₂ groups"}, {"frequency_cm-1": 144, "symmetry": "B2g", "kinetic_energy_and_motion": "Pd 55%, S 33%; bends Pd₆S₁₂ groups"}, {"frequency_cm-1": 206, "symmetry": "Ag", "kinetic_energy_and_motion": "S 78%, Pd 18%; bends Pd₆S₁₂ groups"}, {"frequency_cm-1": 209, "symmetry": "B1g", "kinetic_energy_and_motion": "S 97%; bends Pd₆S₁₂ groups"}, {"frequency_cm-1": 210, "symmetry": "B3g", "kinetic_energy_and_motion": "S 98%; bends Pd₆S₁₂ groups"}, {"frequency_cm-1": 225, "symmetry": "B2g", "kinetic_energy_and_motion": "S 77%, Pd 17%; bends Pd₆S₁₂ groups"}, {"frequency_cm-1": 240, "symmetry": "B3g", "kinetic_energy_and_motion": "S 84%; bends Pd₆S₁₂ groups"}, {"frequency_cm-1": 263, "symmetry": "Ag", "kinetic_energy_and_motion": "S 96%; bends Pd₆S₁₂ groups"}, {"frequency_cm-1": 268, "symmetry": "B3g", "kinetic_energy_and_motion": "S 92%; stretches Pd–S antisymmetrically"}, {"frequency_cm-1": 272, "symmetry": "B1g", "kinetic_energy_and_motion": "S 94%; stretches Pd–S antisymmetrically"}, {"frequency_cm-1": 289, "symmetry": "B1g", "kinetic_energy_and_motion": "S 71%, Pd 28%; stretches Pd–S antisymmetrically"}, {"frequency_cm-1": 292, "symmetry": "B2g", "kinetic_energy_and_motion": "S 71%, Pd 28%; stretches Pd–S antisymmetrically"}, {"frequency_cm-1": 300, "symmetry": "Ag", "kinetic_energy_and_motion": "S 83%, Pd 17%; stretches Pd–S"}, {"frequency_cm-1": 301, "symmetry": "B3g", "kinetic_energy_and_motion": "S 97%; stretches Pd–S"}, {"frequency_cm-1": 307, "symmetry": "B2g", "kinetic_energy_and_motion": "S 81%, Pd 19%; stretches Pd–S"}, {"frequency_cm-1": 325, "symmetry": "B2g", "kinetic_energy_and_motion": "S 76%, Pd 23%; stretches Pd–S"}, {"frequency_cm-1": 327, "symmetry": "B3g", "kinetic_energy_and_motion": "S 77%, Pd 23%; stretches Pd–S"}, {"frequency_cm-1": 328, "symmetry": "Ag", "kinetic_energy_and_motion": "S 86%; stretches Pd–S"}, {"frequency_cm-1": 330, "symmetry": "B1g", "kinetic_energy_and_motion": "S 74%, Pd 26%; stretches Pd–S"}, {"frequency_cm-1": 351, "symmetry": "Ag", "kinetic_energy_and_motion": "S 99%; stretches Pd–S symmetrically"}], "optical_modes_by_where_symmetry_allows_them": {"Raman": "10Ag + 8B1g + 9B2g + 9B3g", "infrared": "10B1u + 9B2u + 9B3u", "neither Raman nor infrared": "5Au"}}, "ground_state": {"method": "r²SCAN+rVV10", "program": "dft", "energy_above_hull_meV_per_atom": 0, "magnetic_order": "ferromagnetic", "kind_of_order_is_decided_in_this_method": false}, "notes_on_the_results": {"notes": ["The lines' areas aren't calculated. The DFT code gives a magnet's only in a GGA, and in PBEsol without a U this one has no gap, or almost none.", "Its harmonic spectrum, by frozen waves, has a mode of 246i cm⁻¹ at q = (1/2, 1/2, 1/2). Harmonic force constants are symmetric, but those from this crystal's frozen waves depart from that by up to 0.77 eV/Å², where under 0.01 is usual. So the waves' forces are unsound, perhaps because the electrons didn't keep one state as the atoms moved, and they don't show whether the crystal would distort. The same may have spoilt the numbers here. r²SCAN can invent an imaginary mode in a magnetic metal: in our test it gave a stable ferromagnet (hcp Co) a large one, in two programs.", "The remaining notes are on the crystal's structure and ground state.", "The magnetic order is undecided, since the lowest states are too close to rank with confidence.", "The gap depends on the order: in r²SCAN+rVV10 and on the same k-points, another state, with opposed spins and no net moment, has a gap that is 0.21 eV wider."]}, "run_times": {"this_property": ["r²SCAN+rVV10 finite-difference Γ-point phonons with their ground state (24 atoms, 189 k-points, spin-polarised): 5.4 h on 16 vCPUs (Intel Xeon).", "PBEsol single point (24 atoms, 16 k-points, spin-polarised): 38 s on 4 vCPUs (Intel Xeon).", "Together these used 86 vCPU-hours."]}}